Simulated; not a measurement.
{"material": "Fd-3m NdPt₂(111) on Pm-3m RuAl(111)", "family": "joints between two conductors", "design": {"substrate": "RuAl", "film": "NdPt2", "fit": 1}, "method": "One abrupt interface between two stoichiometric slabs in vacuum, at 0 K, with the film strained to the substrate. Indices are on the axes of each space group's standard setting. Each crystal was relaxed beforehand in r²SCAN+rVV10 in VASP. The learned potential PET-MAD ranked its faces and endings, and with D3 chose the arrangement, and but for magnetic metals and some other magnets set the film's thinning and inner displacements and each slab's far face, which DFT holds as they are. r²SCAN+rVV10 in our DFT code (PAW, 480 eV, dipole correction) relaxed up to 6 Å on each side of the interface, and the same atoms of each slab alone, for up to three pairs of endings. The values are those of the pair with the highest work of separation less the cost of its two cuts, which is the potential's less what the bare slabs gain in DFT.", "check_against_measurements": {"summary": "The works were compared with published values for 30 pairs. The 6 pairs of solid elements, whose values rest on estimated surface energies, were 0.27 J/m² off (root mean square), but the 24 of a metal on a carbide, nitride or boride, mostly measured as liquid drops and then raised by 28% (the median by which the solid metals' calculated surface energies exceed their liquids' measured surface tensions), were 1.3 J/m² too high on average, and their differences hardly beat predicting none (1.15 against 1.26 J/m²). The work functions of 41 faces, nearly all of elements, were 0.31 eV off, and 0.11 eV too low on average. Works between other compounds, and the distance, are unchecked. About a fifth of the library was added after this comparison: most of its magnets, ordered alloys and semimetals, every crystal of over 24 atoms, and those with Pr, Nd or a noble gas.", "properties": {"work of separation": {"bar": "missed, with an error in a change of 1.18 J/m², against a bar of 0.45 and 1.44 for predicting no change", "least_change_taken_as_resolved": "1.45 J/m²"}, "contact potential": {"bar": "missed, with an error in a change of 0.41 eV, against a bar of 0.30 and 0.82 for predicting no change", "least_change_taken_as_resolved": "0.45 eV"}}}, "warnings": ["The 4f electrons of Nd are held in the core, as for a trivalent atom, by pslibrary's PAW files with an added f projector that was set by agreement with VASP.", "Nothing tests how far the two crystals would react in time, or whether this interface could be grown. Other faces, endings or oxygen contents can give very different values."], "substrate": {"formula": "RuAl", "space_group": "Pm-3m", "lattice_lengths_A": [2.979, 2.979, 2.979], "face": "(111)", "cells_in_the_ending": 1, "outer_planes_before_relaxing": "Ru, Al at 0.9 Å, Ru at 1.7 Å, Al at 2.6 Å", "on_the_relaxed_bare_face": "each element's outermost atom lies at a depth of 0.0 Å for Ru and 0.7 Å for Al", "bare_work_function_eV": 4.59}, "film": {"formula": "NdPt2", "space_group": "Fd-3m", "lattice_lengths_A": [7.74, 7.74, 7.74], "face": "(111)", "cells_in_the_ending": 1, "outer_planes_before_relaxing": "Nd, Pt at 0.6 Å, Nd at 1.1 Å, Pt₃ at 2.8 Å", "on_the_relaxed_bare_face": "each element's outermost atom lies at a depth of 0.0 Å for Nd and 0.5 Å for Pt", "note": "The lattice lengths are the unstrained crystal's, and the bare levels the strained film's.", "bare_work_function_eV": 3.63}, "fit": "4 cells of NdPt₂(111) on 7 of RuAl(111), with [1-10] along [2-31], in 107.6 Å² and 170 atoms; the film is strained by +1.8% and +1.8% in the plane and −1.5% along its normal", "values": {"work_of_separation_J_per_m2": 3.94, "shortest_distance_across_A": 2.41, "contact_potential_eV": -0.96}, "standard_errors": {}, "definitions": {"work_of_separation_J_per_m2": "The energy to part the interface into two relaxed slabs, with the film still strained.", "shortest_distance_across_A": "The shortest distance between an atom of the substrate and one of the film.", "contact_potential_eV": "The film's work function less the substrate's, on the bare faces that join."}, "search": ["the learned potential PET-MAD, with D3's dispersion, relaxed 96 placings of 6 pairs of endings, and has a work of separation of 4.00 J/m² for this one", "RuAl ends, before relaxing and in one cell of its face, in Ru, Al at 0.9 Å, Ru at 1.7 Å, Al at 2.6 Å", "NdPt₂ ends, before relaxing and in one cell of its face, in Nd, Pt at 0.6 Å, Nd at 1.1 Å, Pt₃ at 2.8 Å", "the potential has no spin, and was given La in place of Nd"], "other_endings": ["in the same DFT with NdPt₂ ending in Pt, Nd at 0.6 Å, Pt₃ at 2.2 Å, which ranks 0.29 J/m² behind: contact potential −1.27 eV and work of separation 3.61 J/m², with a bare work function of 3.33 eV for NdPt₂ and Pt–Al nearest across (its joined cell's furthest atom, of Pt, moved 3.21 Å; less sure, for a rearranged joined cell and a rearranged bare slab)", "in the same DFT with NdPt₂ ending in Nd, Pt₃ at 1.7 Å, which ranks 0.37 J/m² behind: contact potential −2.04 eV and work of separation 3.53 J/m², with a bare work function of 2.56 eV for NdPt₂ and Pt–Ru nearest across (its joined cell's furthest atom, of Ru, moved 3.47 Å; less sure, for a rearranged joined cell and the start of a reaction or of mixing)"], "bonding": "shortest distance across 2.41 Å (Pt–Ru, the film's atom first); contacts within 1.17 times their covalent radii and 0.7 Å of both atoms' shortest: Pt–Ru 6.5 per nm² at 2.41–2.77 Å, Nd–Ru 17.7 per nm² at 2.59–3.32 Å, Nd–Al 9.3 per nm² at 2.87–3.57 Å", "structure": {"cell_A": [[-2.106, 10.944, 0.0], [-8.425, -7.296, 0.0], [0.0, 0.0, 38.4]], "symbols": "Al Ru Al Ru Al Ru Al Ru Al Ru Al Ru Al Ru Al Ru Al Ru Al Ru Al Ru Al Ru Al Ru Al Ru Al Ru Al Ru Al Ru Al Ru Al Ru Al Ru Al Ru Al Ru Al Ru Al Ru Al Ru Al Ru Al Ru Al Ru Al Ru Al Ru Al Ru Al Ru Al Ru Al Ru Al Ru Al Ru Al Ru Al Ru Al Ru Al Ru Al Ru Al Ru Al Ru Al Ru Al Ru Al Ru Al Ru Al Ru Al Ru Pt Pt Pt Nd Pt Nd Pt Pt Pt Nd Pt Nd Pt Pt Pt Nd Pt Nd Pt Pt Pt Nd Pt Nd Pt Pt Pt Nd Pt Nd Pt Pt Pt Nd Pt Nd Pt Pt Pt Nd Pt Nd Pt Pt Pt Nd Pt Nd Pt Pt Pt Nd Pt Nd Pt Pt Pt Nd Pt Nd Pt Pt Pt Nd Pt Nd Pt Pt Pt Nd Pt Nd", "substrate_atoms": 98, "positions_from_the_learned_potential_A": [[-4.21, -2.43, 7.2], [-8.42, -0.0, 7.91], [-6.32, -1.22, 8.82], [-4.21, -2.43, 9.68], [-8.43, -0.0, 10.52], [-6.32, -1.22, 11.38], [-4.21, -2.43, 12.23], [-8.43, -0.0, 13.09], [-6.33, -1.22, 13.98], [-4.22, -2.42, 14.79], [-8.44, 0.0, 15.64], [-6.32, -1.2, 16.62], [-4.2, -2.39, 17.29], [-6.34, -3.48, 18.21], [-6.32, 1.21, 7.2], [-2.11, 10.94, 7.91], [-8.42, 2.43, 8.82], [-6.32, 1.22, 9.68], [-2.11, 10.94, 10.52], [-8.42, 2.43, 11.38], [-6.32, 1.22, 12.23], [-8.42, -7.29, 13.09], [-8.43, 2.44, 13.98], [-6.32, 1.22, 14.73], [-8.42, -7.29, 15.63], [-8.41, 2.42, 16.61], [-6.32, 1.22, 17.11], [-8.41, -0.02, 18.25], [-2.11, 1.21, 7.2], [-6.32, 3.65, 7.91], [-4.21, 2.43, 8.82], [-2.11, 1.22, 9.68], [-6.32, 3.65, 10.52], [-4.21, 2.43, 11.38], [-2.11, 1.22, 12.23], [-6.32, 3.65, 13.09], [-4.2, 2.43, 13.98], [-2.11, 1.21, 14.83], [-6.31, 3.66, 15.63], [-4.23, 2.42, 16.62], [-2.06, 1.17, 17.37], [-4.22, 0.01, 18.25], [-4.21, 4.86, 7.2], [-6.32, -3.65, 7.91], [-6.32, 6.08, 8.82], [-4.21, 4.86, 9.68], [-6.32, -3.65, 10.52], [-6.32, 6.08, 11.38], [-4.21, 4.86, 12.23], [-6.32, -3.65, 13.09], [-6.32, 6.08, 13.97], [-4.21, 4.85, 14.79], [-6.33, -3.65, 15.63], [-6.3, 6.12, 16.6], [-4.26, 4.85, 17.29], [-6.34, 3.63, 18.25], [-8.42, 4.86, 7.2], [-2.11, 3.65, 7.91], [-8.42, -4.86, 8.82], [-8.43, 4.86, 9.68], [-2.11, 3.65, 10.52], [-8.42, -4.86, 11.38], [-8.42, 4.86, 12.23], [-2.1, 3.65, 13.09], [-8.43, -4.86, 13.99], [-8.42, 4.87, 14.83], [-2.1, 3.64, 15.63], [-8.42, -4.86, 16.63], [-8.4, 4.93, 17.36], [-10.37, 3.59, 18.21], [-8.42, -2.43, 7.2], [-4.21, 7.29, 7.91], [-2.11, 6.08, 8.82], [-8.43, -2.43, 9.68], [-4.21, 7.3, 10.52], [-2.11, 6.08, 11.38], [-8.42, -2.43, 12.23], [-4.21, 7.3, 13.06], [-2.1, 6.08, 13.97], [-8.43, -2.43, 14.83], [-4.21, 7.3, 15.52], [-2.15, 6.08, 16.6], [-8.49, -2.45, 17.37], [-2.24, 3.55, 18.21], [-2.11, 8.51, 7.2], [-4.21, -0.0, 7.91], [-2.11, -1.22, 8.82], [-2.11, 8.51, 9.68], [-4.21, -0.0, 10.52], [-2.11, -1.22, 11.38], [-2.11, 8.51, 12.23], [-4.21, -0.0, 13.09], [-2.11, -1.21, 13.97], [-2.09, 8.52, 14.79], [-4.21, -0.01, 15.64], [-2.08, -1.25, 16.6], [-2.07, 8.49, 17.28], [-4.2, 7.29, 18.04], [-3.13, -2.48, 31.2], [-5.82, -1.55, 31.19], [-3.67, 0.31, 31.19], [-6.32, 1.2, 30.21], [-4.21, -1.24, 29.04], [-4.21, 7.27, 28.57], [-5.26, -0.02, 26.86], [-2.63, -0.94, 26.86], [-4.73, -2.76, 26.86], [-4.21, 7.27, 25.19], [-6.31, 1.19, 24.65], [-4.22, -1.24, 23.99], [-3.15, 6.06, 22.58], [-5.79, 6.96, 22.58], [-3.7, 8.8, 22.58], [-4.57, -1.47, 20.42], [-4.21, 7.27, 20.46], [-7.01, 6.31, 19.79], [-4.18, 3.0, 31.2], [-6.87, 3.93, 31.19], [-4.72, 5.79, 31.19], [-5.26, -4.28, 30.21], [-5.26, 4.23, 29.04], [-3.15, 1.8, 28.57], [-6.31, 5.45, 26.86], [-3.68, 4.54, 26.86], [-5.79, 2.71, 26.86], [-3.16, 1.8, 25.19], [-5.32, -4.28, 24.68], [-5.27, 4.22, 23.96], [-2.13, 0.6, 22.48], [-4.7, 1.47, 22.43], [-2.62, 3.32, 22.38], [-4.87, 4.02, 20.37], [-3.08, 1.74, 20.1], [-6.31, 1.18, 19.95], [-7.34, -6.12, 31.2], [-1.6, 2.1, 31.19], [-7.88, -3.33, 31.19], [-2.1, 4.84, 30.21], [-8.42, -4.89, 29.04], [-8.42, 3.63, 28.57], [-1.05, 3.62, 26.86], [-6.84, -4.58, 26.86], [-0.52, 0.89, 26.86], [-8.42, 3.62, 25.19], [-2.07, 4.78, 24.68], [-8.42, -4.89, 23.83], [-7.37, 2.44, 22.42], [-10.01, 3.33, 22.37], [-7.9, 5.11, 22.48], [-8.42, -4.87, 19.98], [-8.39, 3.73, 20.1], [-1.54, -0.75, 19.78], [-8.4, -0.65, 31.2], [-2.66, 7.57, 31.19], [-8.93, 2.14, 31.19], [-1.05, -0.63, 30.21], [-9.47, 0.58, 29.04], [-7.37, -1.85, 28.57], [-2.1, 9.1, 26.86], [-7.89, 0.89, 26.86], [-1.57, 6.36, 26.86], [-7.37, -1.85, 25.19], [-1.01, -0.58, 24.68], [-9.47, 0.59, 23.96], [-6.32, -3.08, 22.37], [-8.91, -2.15, 22.48], [-6.87, -0.35, 22.44], [-9.49, 1.05, 20.37], [-7.46, -1.86, 20.1], [-1.98, 5.35, 19.8]], "relaxed_positions_A": [[-4.21, -2.43, 7.2], [-8.42, -0.0, 7.91], [-6.32, -1.22, 8.82], [-4.21, -2.43, 9.68], [-8.43, -0.0, 10.52], [-6.32, -1.22, 11.38], [-4.21, -2.43, 12.23], [-8.43, -0.0, 13.11], [-6.32, -1.24, 13.97], [-4.22, -2.43, 14.82], [-8.45, -0.01, 15.65], [-6.32, -1.23, 16.61], [-4.19, -2.35, 17.38], [-6.4, -3.3, 18.24], [-6.32, 1.21, 7.2], [-2.11, 10.94, 7.91], [-8.42, 2.43, 8.82], [-6.32, 1.22, 9.68], [-2.11, 10.94, 10.52], [-8.42, 2.43, 11.38], [-6.32, 1.22, 12.23], [-8.43, -7.29, 13.1], [-8.44, 2.44, 13.97], [-6.33, 1.21, 14.74], [-8.45, -7.28, 15.64], [-8.44, 2.43, 16.6], [-6.33, 1.21, 17.12], [-8.36, -0.01, 18.23], [-2.11, 1.21, 7.2], [-6.32, 3.65, 7.91], [-4.21, 2.43, 8.82], [-2.11, 1.22, 9.68], [-6.32, 3.65, 10.52], [-4.21, 2.43, 11.38], [-2.11, 1.22, 12.23], [-6.32, 3.65, 13.1], [-4.2, 2.43, 13.97], [-2.12, 1.21, 14.85], [-6.32, 3.66, 15.64], [-4.21, 2.42, 16.62], [-1.99, 1.09, 17.39], [-4.22, 0.09, 18.21], [-4.21, 4.86, 7.2], [-6.32, -3.65, 7.91], [-6.32, 6.08, 8.82], [-4.21, 4.86, 9.68], [-6.32, -3.65, 10.52], [-6.32, 6.08, 11.38], [-4.21, 4.86, 12.23], [-6.33, -3.66, 13.1], [-6.33, 6.08, 13.98], [-4.22, 4.84, 14.82], [-6.33, -3.67, 15.64], [-6.3, 6.15, 16.61], [-4.31, 4.83, 17.38], [-6.39, 3.58, 18.22], [-8.42, 4.86, 7.2], [-2.11, 3.65, 7.91], [-8.42, -4.86, 8.82], [-8.43, 4.86, 9.68], [-2.11, 3.65, 10.52], [-8.42, -4.86, 11.38], [-8.42, 4.86, 12.23], [-2.1, 3.64, 13.1], [-8.43, -4.87, 14.02], [-8.42, 4.86, 14.84], [-2.09, 3.65, 15.64], [-8.43, -4.86, 16.69], [-8.38, 5.02, 17.38], [-10.17, 3.53, 18.25], [-8.42, -2.43, 7.2], [-4.21, 7.29, 7.91], [-2.11, 6.08, 8.82], [-8.43, -2.43, 9.68], [-4.21, 7.3, 10.52], [-2.11, 6.08, 11.38], [-8.42, -2.43, 12.23], [-4.21, 7.29, 13.07], [-2.11, 6.07, 13.98], [-8.43, -2.43, 14.85], [-4.22, 7.29, 15.51], [-2.2, 6.06, 16.62], [-8.59, -2.46, 17.39], [-2.37, 3.4, 18.24], [-2.11, 8.51, 7.2], [-4.21, -0.0, 7.91], [-2.11, -1.22, 8.82], [-2.11, 8.51, 9.68], [-4.21, -0.0, 10.52], [-2.11, -1.22, 11.38], [-2.11, 8.51, 12.23], [-4.21, -0.0, 13.1], [-2.1, -1.21, 13.98], [-2.1, 8.51, 14.82], [-4.21, -0.02, 15.64], [-2.06, -1.28, 16.62], [-2.06, 8.44, 17.38], [-4.21, 7.29, 18.06], [-3.14, -2.45, 31.14], [-5.82, -1.52, 31.13], [-3.67, 0.34, 31.13], [-6.32, 1.22, 30.16], [-4.21, -1.22, 28.98], [-4.21, 7.3, 28.51], [-5.26, -0.0, 26.81], [-2.63, -0.91, 26.8], [-4.74, -2.74, 26.8], [-4.21, 7.29, 25.13], [-6.32, 1.21, 24.64], [-4.22, -1.23, 24.04], [-3.14, 6.08, 22.56], [-5.8, 6.96, 22.56], [-3.7, 8.83, 22.56], [-4.57, -1.46, 20.65], [-4.22, 7.3, 20.47], [-6.89, 6.27, 19.73], [-4.19, 3.02, 31.14], [-6.87, 3.95, 31.13], [-4.73, 5.81, 31.13], [-5.27, -4.25, 30.16], [-5.26, 4.25, 28.98], [-3.16, 1.82, 28.51], [-6.32, 5.47, 26.81], [-3.69, 4.56, 26.8], [-5.79, 2.73, 26.8], [-3.16, 1.82, 25.13], [-5.33, -4.25, 24.65], [-5.26, 4.24, 24.06], [-2.12, 0.61, 22.46], [-4.7, 1.49, 22.48], [-2.58, 3.33, 22.39], [-4.87, 4.07, 20.67], [-3.12, 1.73, 20.14], [-6.32, 1.21, 20.0], [-7.35, -6.1, 31.14], [-1.61, 2.12, 31.13], [-7.89, -3.31, 31.13], [-2.11, 4.87, 30.16], [-8.42, -4.87, 28.98], [-8.43, 3.65, 28.51], [-1.05, 3.65, 26.81], [-6.85, -4.56, 26.8], [-0.53, 0.91, 26.8], [-8.43, 3.64, 25.13], [-2.08, 4.81, 24.65], [-8.42, -4.87, 23.84], [-7.38, 2.47, 22.48], [-10.02, 3.4, 22.39], [-7.88, 5.14, 22.46], [-8.43, -4.87, 20.01], [-8.35, 3.73, 20.15], [-1.65, -0.82, 19.73], [-8.4, -0.63, 31.14], [-2.66, 7.6, 31.13], [-8.94, 2.16, 31.13], [-1.05, -0.61, 30.16], [-9.48, 0.6, 28.98], [-7.37, -1.82, 28.51], [-2.1, 9.12, 26.81], [-7.9, 0.91, 26.8], [-1.58, 6.38, 26.8], [-7.37, -1.83, 25.13], [-1.02, -0.56, 24.65], [-9.48, 0.6, 24.05], [-6.35, -3.09, 22.39], [-8.94, -2.12, 22.46], [-6.89, -0.33, 22.47], [-9.52, 1.04, 20.66], [-7.48, -1.81, 20.14], [-1.99, 5.48, 19.73]], "largest_force_eV_per_A": 0.065}, "run_times": ["structure search with the learned potential PET-MAD and D3 (170 atoms): 422 s on 16 vCPUs (Intel Xeon).", "r²SCAN+rVV10 relaxation of a slab in our DFT code, 6 runs (72 to 170 atoms): 137 to 1,547 s each on 16 vCPUs (AMD EPYC, Intel Xeon).", "r²SCAN+rVV10 single point of a slab in our DFT code, 3 runs (170 atoms): 406 to 677 s each on 60 vCPUs (Intel Xeon).", "r²SCAN+rVV10 single point of a slab in our DFT code, 3 runs (72 to 98 atoms): 147 to 261 s each on 16 vCPUs (Intel Xeon).", "r²SCAN+rVV10 relaxation of a slab in our DFT code (72 atoms): 1,045 s on 16 vCPUs (Intel Xeon).", "r²SCAN+rVV10 single point of a slab in our DFT code (72 atoms): 431 s on 16 vCPUs (AMD EPYC)."]}